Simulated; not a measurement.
{"formula": "Ca7RhN6", "space_group": "Ibam", "property": "altermagnetism and spin splitting", "method": {"name": "r²SCAN", "program": "dft", "known_error": "Its classing of a given order agreed with a second analysis for all 137 antiferromagnets in our tests, so it is as sure as the calculated order and structure."}, "notes": ["These values belong to the calculated collinear order, which may well not be the real one, and another order would have others.", "The remaining notes are on the crystal's structure and ground state.", "r²SCAN can choose the wrong magnetic order, or give one to a crystal that really has none."], "caution": "The crystal's structure or ground state is in some doubt; see the notes after the results.", "values": {"is_altermagnet": false, "largest_spin_moment_within_a_sphere_μB": 0.99}, "structure": {"cell": {"a": 6.352, "b": 11.639, "c": 12.138}, "sites": [["Ca", "4a", 0, 0, 0.25], ["Ca", "8j", 0.2215, 0.0485, 0], ["Ca", "16k", 0.127, 0.2819, 0.1312], ["Rh", "4b", 0.5, 0, 0.25], ["N", "8j", 0.1108, 0.8504, 0], ["N", "16k", 0.2027, 0.3832, 0.3064]], "relaxed_in": "r²SCAN", "starting_structure": "a calculated one from the Materials Project"}, "ground_state": {"method": "r²SCAN", "program": "dft", "energy_above_hull_meV_per_atom": 88, "magnetic_order": "antiferromagnetic"}, "notes_on_the_results": {"notes": ["In the calculated order, spins are opposed in all of the Rh–Rh pairs at 6.07 Å and in all at 6.35 Å. The real crystal's pattern can be another.", "It isn't an altermagnet, since a translation takes one spin's atoms to the other's, which makes the two spins' bands the same at every k-point. None of the orders that were searched is one.", "The remaining notes are on the crystal's structure and ground state.", "Without a U, the gap in r²SCAN of a compound with moments on an open d shell can be several times too narrow.", "The ground state leaves out spin–orbit coupling, which is strong on Rh, and can change or remove the moments, and with them the order and any gap."]}}